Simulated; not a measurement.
{"formula": "Ba5Sr6", "space_group": "Immm", "property": "magnetic moments under pressure", "method": {"name": "r²SCAN, from cells of slightly less and more volume with the shape and atoms relaxed, at 0 K", "program": "dft", "known_error": "In our tests of r²SCAN on three strongly magnetic metals, the net moment's fall with pressure was within 12% of the measured one in two of them, but three times too small in YFe₂, and in 29 crystals whose d ln m/d ln V was 1 or more, another meta-GGA found no magnetic order in half, and typically differed by a factor of two in the rest."}, "caution": "Some of these results are doubtful; see the notes after them.", "values": {"log_moment_slope_with_log_volume": -0.04, "hydrostatic_bulk_modulus_GPa": 9.4}, "structure": {"cell": {"a": 6.96, "b": 10.643, "c": 18.72}, "sites": [["Ba", "2a", 0, 0, 0], ["Ba", "4i", 0, 0, 0.2885], ["Ba", "4j", 0.5, 0, 0.1494], ["Sr", "4h", 0, 0.1896, 0.5], ["Sr", "8l", 0, 0.3079, 0.1302]], "relaxed_in": "r²SCAN", "starting_structure": "a calculated one from the Alexandria database"}, "ground_state": {"method": "r²SCAN", "program": "dft", "energy_above_hull_meV_per_atom": 71, "magnetic_order": "ferrimagnetic", "kind_of_order_is_decided_in_this_method": false}, "notes_on_the_results": {"notes": ["With 2% less and more volume (steps of 0.02 in ln V), and the shape and atoms relaxed, in the same magnetic order, the pressure changes by +0.19 and −0.18 GPa, which is a bulk modulus of 9.4 GPa. Each 1% of volume changes a by 0.35%, b by 0.27% and c by 0.38%.", "The integral of the spin density's size, which is 0.54 μB per atom, changes by +0.06% when squeezed and by −0.11% when stretched, so d ln m/d ln V is −0.04. The net moment changes by +0.016 and −0.020 μB per formula unit.", "A small strain leads to a lower energy, so the structure may be unstable, and these results are for it with its symmetry kept.", "The remaining notes are on the crystal's structure and ground state.", "DFT often gives a metal weak moments that the real one lacks, so this one's may not be real."]}, "run_times": {"this_property": ["r²SCAN relaxation in a fixed cell, 8 runs (11 atoms, 135 k-points, spin-polarised): from 62 s (1 step) to 2.2 min (3 steps) on 16 vCPUs (Intel Xeon), summing to 14 min."]}}